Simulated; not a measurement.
{"formula": "LiTi2O4", "space_group": "P2/m", "property": "Bader charges", "method": {"name": "r²SCAN+U (U = 1.4 eV on Ti), with Bader's analysis of the density", "program": "our DFT code", "known_error": "In our tests on over 100 crystals, our DFT code's and VASP's mean charges of an element differed by 0.01 e in the median, and by about 0.3 e at most, in perchlorates, where our DFT code's match a calculation with all the electrons."}, "notes": ["Sites are numbered by element in the order of the structure's list, and are given only where an element's atoms differ by 0.05 e or more.", "A Bader charge is not an oxidation state: in a salt it's usually smaller, and in an alloy it also counts how the atoms share the space.", "Our own script averages the atoms' charges, and gives any maximum of the density on a bond between two like atoms of a non-metal or metalloid to those atoms.", "Electrons between the atoms, as in an electride, count as an atom's unless the density has a maximum there.", "The remaining notes are on the crystal's structure and ground state.", "The crystal's structure is within 0.1 Å of space group C2/m.", "r²SCAN+U can choose the wrong magnetic order, or give one to a crystal that really has none.", "A U can give moments to a compound with one d electron that really has none, as it does the metal SrVO₃, and VO₂, whose ions really pair.", "With a U, an order of the d orbitals can distort a crystal far more than it really does."], "caution": "The crystal's structure or ground state is in some doubt; see the notes after the results.", "structure": {"cell": {"a": 5.99, "b": 5.915, "c": 8.477, "beta": 90.53}, "sites": [["Li", "2m", 0.2448, 0, 0.3725], ["Li", "2n", 0.2529, 0.5, 0.1234], ["Ti", "1a", 0, 0, 0], ["Ti", "1d", 0.5, 0, 0], ["Ti", "1f", 0, 0.5, 0.5], ["Ti", "1h", 0.5, 0.5, 0.5], ["Ti", "4o", 0.2533, 0.2521, 0.7505], ["O", "2m", 0.0269, 0, 0.7656], ["O", "2m", 0.4809, 0, 0.767], ["O", "2n", 0.0235, 0.5, 0.7335], ["O", "2n", 0.4762, 0.5, 0.7391], ["O", "4o", 0.2452, 0.2748, 0.5146], ["O", "4o", 0.2582, 0.2298, 0.9821]], "relaxed_in": "r²SCAN+U (U = 1.4 eV on Ti)", "starting_structure": "a measured one from the Crystallography Open Database"}, "values": {"mean_charges_e": {"Li": 0.91, "Ti": 2.2, "O": -1.33}, "charges_of_unlike_sites_e": {"Ti1": 2.07, "Ti2": 2.29, "Ti3": 2.28, "Ti4": 2.1, "Ti5": 2.22}, "mean_basin_volumes_Å3": {"Li": 3.3, "Ti": 7.3, "O": 14.3}}, "ground_state": {"method": "r²SCAN+U", "program": "our DFT code", "energy_above_hull_meV_per_atom": 2, "magnetic_order": "ferrimagnetic", "kind_of_order_is_decided_in_this_method": false}, "notes_on_the_results": {"notes": ["The remaining notes are on the crystal's structure and ground state.", "The crystal's relaxation began in space group Fd-3m with 14 atoms in the primitive cell, and didn't keep that symmetry.", "One compound that might be among its lowest competing phases, Li₅Ti₁₂O₂₄ (from the Materials Project, space group P3m1, with 123 atoms in its primitive cell), went uncalculated, so the energy above the hull may be too low.", "The magnetic order is undecided, since the runs disagree on how the lowest states rank.", "Against the structure on which the magnetic orders were first compared, the lowest one's relaxation strains the crystal by up to 2.0% and shifts atoms by up to 0.08 Å.", "The crystal comes out as a metal with its U, which suits insulators: a U favours moments, and an order of charges or orbitals that would open a gap can be missed."]}, "run_times": {"this_property": ["Our DFT code, r²SCAN+U single point with Bader charges (28 atoms, 392 k-points, spin-polarised): 2.4 min on 16 vCPUs (AMD EPYC)."]}}